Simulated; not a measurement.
{"formula": "CaGeF", "space_group": "R-3m", "property": "lattice thermal conductivity", "of": {"temperature_K": 600}, "method": {"name": "the phonons' Boltzmann equation with three-phonon, four-phonon and isotope scattering, and wave-like tunnelling between branches, on forces from r²SCAN", "program": "The DFT code, phono3py 4.13 and FourPhonon 1.3, with our own scripts for the force constants", "known_error": "In our test of r²SCAN near 300 K on 7 crystals with such strongly damped phonons, it was typically a factor of 1.4 from the measured value, and mostly too low."}, "notes": ["The crystal is taken as perfectly ordered, and any mixing of its elements on one kind of site, as in a solid solution, would usually lower the conductivity, and greatly if their masses differ widely.", "The conductivity is a mean over directions, for the perfect lattice as it is at 0 K, whether or not that survives to this temperature.", "The force constants were fitted to the forces in 124 randomly displaced supercells, with Born charges found by perturbation theory with r²SCAN.", "The strongest bonds set the cubic forces' share, which says little of a loosely held atom.", "The carriers' medians are weighted by the heat that each mode carries, and that of the free path needn't be the product of the other two. These medians follow whichever modes still carry the heat, so more scattering can raise them.", "Branches are counted from the lowest at each wavevector.", "The phonons' mesh has 2,025 wavevectors, and a listed mode's share of the heat is that of all its equivalent wavevectors together. The modes nearest Γ also stand for the longer waves that the mesh misses, so their shares, and those of the lowest frequencies, depend on the mesh.", "Tunnelling between branches is in the conductivity, and is left out of the shares of the heat and of the medians.", "Wavevectors q are in the reciprocal axes of the conventional cell.", "The remaining notes are on the crystal's structure and ground state.", "The gap in r²SCAN is typically 20 to 30% too narrow, by our tests."], "caution": "Some of these results are doubtful; see the notes after them.", "structure": {"cell": {"a": 3.923, "c": 24.754}, "sites": [["Ca", "6c", 0, 0, 0.1038], ["Ge", "6c", 0, 0, 0.3546], ["F", "6c", 0, 0, 0.1978]], "relaxed_in": "r²SCAN", "starting_structure": "a calculated one from the Alexandria database"}, "values": {"conductivity_W_per_m_K": 2.1, "conductivity_by_axis_W_per_m_K": {"a": 2.1, "b": 2.1, "c": 2.0}, "isotopically_pure_conductivity_W_per_m_K": 2.1, "conductivity_in_100_nm_grains_W_per_m_K": 1.7, "conductivity_by_axis_within_one_100_nm_grain_W_per_m_K": {"a": 1.8, "b": 1.8, "c": 1.6}, "frequency_below_which_heat_is_carried_in_100_nm_grains_cm-1": {"50%": 75, "90%": 158}, "percent_of_heat_by_the_lowest_three_branches_in_100_nm_grains": 72, "lattice_thermal_diffusivity_mm2_per_s": 0.93, "isochoric_heat_capacity_MJ_per_m3_K": 2.21, "heat_carriers": {"median_free_path_nm": 9.4, "median_speed_km_per_s": 2.8, "median_lifetime_ps": 3.0, "percent_of_heat_capacity_that_carries_half_the_heat": 1.1}, "frequency_below_which_heat_is_carried_cm-1": {"50%": 63, "90%": 147}, "percent_of_heat_by_frequency_cm-1": {"0 to 25": 18, "25 to 50": 23, "50 to 75": 18, "75 to 100": 17, "100 to 125": 8, "125 to 150": 7, "150 to 175": 3, "175 to 200": 1, "200 to 225": 1, "over 225": 4}, "percent_of_heat_by_branch": {"1": 30, "2": 22, "3": 25, "4": 6, "5": 5, "6": 3, "7 to 18": 9}, "modes_that_carry_the_most_heat": [{"branch": 1, "at": "q = (1/15, 0, 1/3)", "equivalent_wavevectors": 6, "frequency_cm-1": 23, "speed_km_per_s": 2.8, "lifetime_ps": 63, "percent_of_heat": 5.3}, {"branch": 3, "at": "q = (0, 0, 1/3)", "equivalent_wavevectors": 2, "frequency_cm-1": 24, "speed_km_per_s": 5.3, "lifetime_ps": 45, "percent_of_heat": 3.7}, {"branch": 3, "at": "q = (0, 1/15, 1/3)", "equivalent_wavevectors": 6, "frequency_cm-1": 43, "speed_km_per_s": 5.3, "lifetime_ps": 12, "percent_of_heat": 3.6}, {"branch": 3, "at": "q = (1/15, 0, 0)", "equivalent_wavevectors": 6, "frequency_cm-1": 37, "speed_km_per_s": 5.6, "lifetime_ps": 7.9, "percent_of_heat": 3.3}, {"branch": 2, "at": "q = (1/15, 0, 1/3)", "equivalent_wavevectors": 6, "frequency_cm-1": 24, "speed_km_per_s": 2.9, "lifetime_ps": 30, "percent_of_heat": 2.6}, {"branch": 1, "at": "q = (1/15, 0, 0)", "equivalent_wavevectors": 6, "frequency_cm-1": 21, "speed_km_per_s": 3.1, "lifetime_ps": 19, "percent_of_heat": 2.5}, {"branch": 2, "at": "q = (1/15, 0, 0)", "equivalent_wavevectors": 6, "frequency_cm-1": 22, "speed_km_per_s": 3.4, "lifetime_ps": 15, "percent_of_heat": 2.3}, {"branch": 1, "at": "q = (1/15, 1/15, 0)", "equivalent_wavevectors": 6, "frequency_cm-1": 33, "speed_km_per_s": 2.8, "lifetime_ps": 19, "percent_of_heat": 1.3}], "heat_capacity_weighted_anharmonic_linewidth_percent_of_frequency": 7.9, "that_linewidth_without_four_phonon_scattering_percent": 4.8, "cubic_forces_at_classical_thermal_displacements_percent_of_harmonic": 27, "four_phonon_percent_of_heat_carrying_phonons_scattering": 13, "tunnelling_percent_of_conductivity": 17}, "ground_state": {"method": "r²SCAN", "program": "dft", "energy_above_hull_meV_per_atom": 55, "magnetic_order": "none"}, "notes_on_the_results": {"notes": ["The conductivity would be 15% higher without four-phonon scattering, and unchanged in the relaxation-time approximation.", "Our own correction for the longest sound waves, which phono3py's mesh samples poorly, gives 9% of the conductivity.", "The grains' walls are taken to scatter every phonon. The conductivity in grains includes 0.35 W/(m K) of tunnelling, which was calculated again with the walls' scattering added to the modes' widths. The values by axis within one grain include tunnelling.", "Tunnelling isn't calculated again for the mean values without four-phonon scattering and with one isotope of each element, but is held at 0.35 W/(m K).", "By the fitted force constants, the lowest optical mode at Γ is 115 cm⁻¹, moving the atoms mostly perpendicular to c, with 45% of its kinetic energy on Ge, 37% on Ca and 19% on F; and the lowest mode of the waves that double the cell, at q = (0, 0, 3/2), is 57 cm⁻¹, moving the atoms mostly perpendicular to c, with 86% of its kinetic energy on Ge and 13% on Ca. A mode can be low because its atoms are heavy, so these shares needn't show which atom is held most loosely.", "At 600 K its phonons are strongly damped. Heat then also shifts their frequencies, which is left out, and can change the value by a third or more.", "A separate calculation of its harmonic spectrum, by frozen waves, found no imaginary mode at its own wavevectors."]}, "run_times": {"this_property": ["Drawing of randomly displaced supercells: 1 s on 4 vCPUs (AMD EPYC).", "r²SCAN single point, 120 runs: from 12 s (18 atoms, 18 k-points) to 37 s (30 atoms, 12 k-points) on 4 vCPUs (Intel Xeon), summing to 49 min.", "r²SCAN single point, 8 runs (30 atoms): from 6 s (20 k-points) to 27 s (36 k-points) on 16 vCPUs, summing to 92 s.", "r²SCAN DFPT permittivity and Born charges with their ground state (6 atoms, 196 k-points, 2,646-point k-mesh for the density and further k-points of its own for the field's response): 3.9 min on 4 vCPUs (Intel Xeon).", "phono3py and FourPhonon, phonon Boltzmann transport with three-phonon scattering and randomly sampled four-phonon processes, after a fit of force constants to given forces (6 atoms, 2,025 three-phonon q-points): 3.5 min on 16 vCPUs (AMD EPYC).", "Together these used 4.9 vCPU-hours."]}}